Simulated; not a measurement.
{"title": "On α-AlF₃(01-12) at its sixfold site, one Al atom takes 1 OH in exchange for the surface's halide", "sort": "ligand exchange", "process": "A model of a step in thermal atomic layer etching. Materials and reagents are varied systematically, so this pair needn't be a known or workable etch.", "surface": "α-AlF₃(01-12) at its sixfold site. The reacting atom is one of the top Al atoms, chosen for its bonds to F. It starts with 6 F as neighbours, of which 1 F is terminal.", "notation": "Each energy is that of its equation's right side less the left, so it's negative where energy is released. What isn't in square brackets is a gas.", "series": [{"series": "On fluorides and fluorinated surfaces, a metal atom takes 1 OH in exchange for the surface's halide", "what_changes": "the surface", "here": "α-AlF₃(01-12) at its sixfold site"}, {"series": "On surfaces of AlF₃, a metal atom takes 1 OH in exchange for the surface's halide", "what_changes": "the face or the site", "here": "α-AlF₃(01-12) at its sixfold site"}, {"series": "On α-AlF₃(01-12) at its sixfold site, one Al atom takes 1 of an anionic ligand in exchange for the surface's halide", "what_changes": "the ligand", "here": "OH"}, {"series": "On α-AlF₃(01-12) at its sixfold site, one Al atom takes one OH after another", "what_changes": "their number", "here": 1}], "method": {"slab": "The slab was cut from the crystal, at r²SCAN+rVV10's lattice, as a stoichiometric and nonpolar one whose ending the learned potential PET-MAD chose. Both its sides were relaxed in r²SCAN+rVV10 before its lowest atoms were held. For this record DFT relaxed all but the 56 held atoms of the slab's 192 (Al₄₈F₁₄₄), in a periodic cell of 13.87 by 13.87 Å at 88° (1.92 nm²) that is 30 Å high.", "dft": "Plane-wave PAW DFT in our DFT code, with a cutoff of 570 eV (around which the plane waves fade out), the Γ point alone, Gaussian smearing of 0.02 eV and a dipole correction. Each gas is one molecule in a box, at the same cutoff. Structures were converged on r²SCAN+rVV10's own forces, to 0.03 eV/Å unless a doubt says otherwise, by our optimiser, in which a learned potential only chooses the next point. Each energy is then a single point with a search for lower electronic states, magnetic ones included. The values in HSE06-D3(BJ), rev-vdW-DF2, RPBE and ωB97M-V are such single points on r²SCAN+rVV10's structures, and not those methods' own minima or saddles. RPBE has no dispersion term, so can put a state that dispersion binds, as it does a large adsorbed molecule, far too high.", "search": "Each changed surface was searched with the potential PET-MAD-S 1.6, learned from r²SCAN without spin, with D3(BJ) added, in 144 to 480 relaxations from random starts, short hot dynamics, ligands placed anew and hops of anions. Only forms in which every ligand is whole and bonded to the reacting atom, and no other metal atom has moved by over 1.6 Å, were counted. Those counts include a deeper search, from new starts and with more moves of anions, for the surface without its Al atom and 3 F. For the surface without its Al atom and 3 F, with its other metal atoms free to change sites, DFT also relaxed a form that was found from another start. The vacancy was also searched without the limit on moves. More starts were then made from these states' forms and their relatives' (with other ligands, or more or fewer, on this slab or a like one), and most were first relaxed and ranked with a second learned potential. Such a start led DFT to the given form of [the surface without its Al atom and 3 F, with its other metal atoms free to change sites]. This record's counts and times leave out that ranking, and the starts that weren't kept. Molecules' shapes and spins were searched with the learned potential OrbMol-v2. DFT relaxed the lowest one or few of each, and its own lowest is given. A lower form may exist.", "crystal": "The bulk crystal is AlF₃ in the space group R-3c, relaxed in r²SCAN+rVV10, with a 5×5×5 mesh of k-points."}, "known_errors": ["This sort missed our check against the temperatures at which chlorosilanes and TiCl₄ begin to etch fluoride powders, which tests only an order. Over 17 cases, the energy of an atom's whole removal from one flat face in r²SCAN+rVV10 put 28 of 38 like pairs (74%) in the measured order, where the mark was 75% and chance gives 50%. Those cases rest on seven slabs, and no other ligand or sort of surface was tested.", "A search with twice the effort and another seed led DFT to a form of one of the changed surfaces over 0.1 eV lower in 11 of 46 repeated cases (by up to 1.33 eV). Those repeats were made without any deeper search. On halides, slabs with 1.5 to 2.1 times the atoms changed 12 cases' energies by 0.076 eV on average (2.1% of their mean size), and by at most 0.22. VASP, on the same structures and where it found the same total moments, changed 26 cases' energies by 0.035 eV on average (1.3% of their mean size), and by at most 0.18. A finer k-mesh changed 24 cases' energies by 0.007 eV on average (0.2% of their mean size), and by at most 0.08.", "With two or more ligands on the atom, one search alone can miss a far lower form. ", "Molecules and crystals passed our check of the changes between like cases, against measured or tabulated enthalpies, which include the vibrations that these energies lack. r²SCAN+rVV10's mean errors, with their shares of the enthalpies' mean size, were 0.17 eV (5%) for 19 sublimations of halides, 0.10 eV (9%) for 13 gaseous dimers and adducts, 0.31 eV (33%) for 9 gas reactions that each exchange two to four F for Cl (half of it from InF₃ alone) and 0.33 eV (35%) for 4 reactions that form gaseous acetylacetonates. In the first two groups its values mostly lie above the enthalpies. On r²SCAN+rVV10's structures the four shares were 4, 8, 50 and 52% in HSE06-D3(BJ); 11, 10, 39 and 46% in rev-vdW-DF2; 43, 42, 41 and 53% in RPBE; 4, 5, 35 and 24% in ωB97M-V.", "Energies are electronic ones, extrapolated to no smearing, with no zero-point, thermal or entropy terms and no spin–orbit coupling. They hold for this slab and coverage, and the slab's size wasn't varied for this case.", "These are differences between minima. No barrier was calculated, nor any decomposition of the ligands, and each gas is the one written molecule, though some would condense or form larger ones."], "values": [{"quantity": "energy to take up the last ligand from its acid", "definition": "[the starting surface] + H₂O → [the surface with 1 OH on its Al atom and 1 F fewer] + HF", "eV": {"r²SCAN+rVV10": 0.09, "HSE06-D3(BJ)": 0.06, "rev-vdW-DF2": 0.04, "RPBE": 0.18, "ωB97M-V": 0.05}, "agreement": "The 4 methods with dispersion agree on the sign, and span 0.05 eV. RPBE, without dispersion, has the same sign as r²SCAN+rVV10."}, {"quantity": "energy for the atom to leave with its ligands", "definition": "[the surface with 1 OH on its Al atom and 1 F fewer] → [the surface without its Al atom and 3 F] + AlF₂(OH)", "eV": {"r²SCAN+rVV10": 6.13, "HSE06-D3(BJ)": 5.67, "rev-vdW-DF2": 5.21, "RPBE": 3.6, "ωB97M-V": 5.91}, "agreement": "The 4 methods with dispersion agree on the sign, and span 0.92 eV, or 15% of r²SCAN+rVV10's value. RPBE, without dispersion, has the same sign as r²SCAN+rVV10."}, {"quantity": "energy for the atom to leave as its plain halide", "definition": "[the starting surface] → [the surface without its Al atom and 3 F] + AlF₃", "eV": {"r²SCAN+rVV10": 5.76, "HSE06-D3(BJ)": 5.3, "rev-vdW-DF2": 4.82, "RPBE": 3.32, "ωB97M-V": 5.52}, "agreement": "The 4 methods with dispersion agree on the sign, and span 0.94 eV, or 16% of r²SCAN+rVV10's value. RPBE, without dispersion, has the same sign as r²SCAN+rVV10."}, {"quantity": "energy of the whole removal from this site", "definition": "[the starting surface] + H₂O → [the surface without its Al atom and 3 F] + AlF₂(OH) + HF", "eV": {"r²SCAN+rVV10": 6.21, "HSE06-D3(BJ)": 5.73, "rev-vdW-DF2": 5.25, "RPBE": 3.78, "ωB97M-V": 5.96}, "agreement": "The 4 methods with dispersion agree on the sign, and span 0.96 eV, or 15% of r²SCAN+rVV10's value. RPBE, without dispersion, has the same sign as r²SCAN+rVV10."}, {"quantity": "energy of the vacancy's healing", "definition": "[the surface without its Al atom and 3 F] → [the surface without its Al atom and 3 F, with its other metal atoms free to change sites]", "eV": {"r²SCAN+rVV10": -0.78, "HSE06-D3(BJ)": -0.61, "rev-vdW-DF2": -0.77, "RPBE": -0.86, "ωB97M-V": -0.8}, "agreement": "The 4 methods with dispersion agree on the sign, and span 0.19 eV, or 24% of r²SCAN+rVV10's value. RPBE, without dispersion, has the same sign as r²SCAN+rVV10."}, {"quantity": "energy of the whole removal from the bulk crystal", "definition": "[one Al atom's share of the bulk crystal] + H₂O → AlF₂(OH) + HF", "eV": {"r²SCAN+rVV10": 3.88, "HSE06-D3(BJ)": 3.56, "rev-vdW-DF2": 3.27, "RPBE": 2.27, "ωB97M-V": 3.69}, "agreement": "The 4 methods with dispersion agree on the sign, and span 0.61 eV, or 16% of r²SCAN+rVV10's value. RPBE, without dispersion, has the same sign as r²SCAN+rVV10."}], "notes": ["The energies of leaving and removal are to the vacancy at the atom's own site. Adding the energy of healing gives them once its neighbours have moved."], "states": {"about": "All of these are r²SCAN+rVV10's, unless a key names another method. An atom's number is its place in the cell, and a bonded neighbour is any atom within about 1.3 times the sum of the covalent radii. A slab's gap and edges are those of the whole thin slab at its k-points, surface states and underside included, so they aren't the material's own. Where a molecule has no bound empty level, its LUMO is a state of its box. The dipole is the whole cell's, and is positive where its positive end is on top. Numbers differ from state to state. Positions are those of the reacting atom, its ligands and their bonded neighbours, or of the atoms around a vacancy, with the vacuum along +z.", "each": [{"state": "the starting surface", "formula": "Al₄₈F₁₄₄", "bonded_neighbours_Å": {"Al18": "F178 1.66, F65 1.84, F117 1.84, F105 1.85, F104 1.86, F61 1.90"}, "bonds_that_tie_it_to_the_surface_Å": {"Al18": [1.84, 1.84, 1.85, 1.86, 1.9]}, "bader_charges_e": {"Al18": 2.66}, "gap_eV": {"r²SCAN+rVV10": 6.76, "HSE06-D3(BJ)": 8.2}, "band_edges_from_the_vacuum_eV": {"r²SCAN+rVV10": {"highest_filled": -10.18, "lowest_empty": -3.42}, "HSE06-D3(BJ)": {"highest_filled": -11.37, "lowest_empty": -3.17}}, "dipole_e_Å": 0.0, "positions_Å": "Al18 10.82 0.39 14.92; F61 11.07 0.01 13.07; F65 12.62 0.09 15.10; F104 11.20 2.14 14.41; F105 9.06 0.62 14.42; F117 10.52 -1.41 15.13; F178 10.53 0.81 16.50"}, {"state": "the surface with 1 OH on its Al atom and 1 F fewer", "formula": "Al₄₈HOF₁₄₃", "other_starts_relaxed_by_dft_lie_higher_by_eV": [0.07, 0.31], "bonded_neighbours_Å": {"Al18": "F177 1.67, F103 1.86, F116 1.87, F104 1.88, F61 1.93, O192 1.88"}, "bonds_that_tie_it_to_the_surface_Å": {"Al18": [1.86, 1.87, 1.88, 1.93]}, "ligands'_bonds_to_metal_atoms_Å": ["OH: O192–Al18 1.88, O192–Al47 1.79"], "rise_from_its_starting_place_Å": 0.06, "bader_charges_e": {"Al18": 2.65, "O192": -1.48, "sum over the ligands": -0.84}, "gap_eV": {"r²SCAN+rVV10": 6.55, "HSE06-D3(BJ)": 7.94}, "band_edges_from_the_vacuum_eV": {"r²SCAN+rVV10": {"highest_filled": -9.84, "lowest_empty": -3.3}, "HSE06-D3(BJ)": {"highest_filled": -10.99, "lowest_empty": -3.05}}, "dipole_e_Å": 0.14, "positions_Å": "Al18 10.87 0.37 14.98; Al47 14.24 0.40 14.53; F61 11.10 0.01 13.09; F103 11.25 2.13 14.51; F104 9.09 0.61 14.41; F116 10.52 -1.45 15.15; F177 10.43 0.74 16.54; O192 12.68 -0.02 15.30; H193 12.76 -0.77 15.91"}, {"state": "H₂O", "formula": "H₂O", "bonded_neighbours_Å": {"H1": "O2 0.96"}, "bader_charges_e": {"H1": 0.57, "O2": -1.14}}, {"state": "HF", "formula": "HF", "bonded_neighbours_Å": {"H1": "F2 0.92"}, "bader_charges_e": {"H1": 0.72, "F2": -0.72}}, {"state": "the surface without its Al atom and 3 F", "formula": "Al₄₇F₁₄₁", "other_starts_relaxed_by_dft_lie_higher_by_eV": [0.15, 0.2, 0.44], "bonded_neighbours_Å": {"F102": "Al17 1.64", "F60": "Al3 1.68", "F101": "Al16 1.64", "F114": "Al28 1.64", "F64": "Al46 1.64", "Al28": "F114 1.64, F96 1.77, F78 1.77, F134 1.78, F180 1.89", "Al16": "F101 1.64, F174 1.75, F99 1.76, F98 1.80, F100 1.91", "Al35": "F90 1.72, F100 1.73, F103 1.73, F145 1.81, F176 1.81"}, "gap_eV": {"r²SCAN+rVV10": 6.41, "HSE06-D3(BJ)": 7.8}, "dipole_e_Å": 0.45, "positions_Å": "Al16 10.98 3.91 14.67; Al28 10.68 -3.07 14.68; Al35 7.49 3.81 14.68; F60 11.13 -0.07 12.99; F64 13.54 -0.17 16.00; F101 11.34 2.49 15.40; F102 8.86 0.47 15.27; F114 10.93 -2.30 16.10"}, {"state": "AlF₂(OH)", "formula": "AlHOF₂", "bonded_neighbours_Å": {"Al1": "F3 1.63, F2 1.64, O4 1.67"}, "bader_charges_e": {"Al1": 2.58, "F2": -0.88, "F3": -0.87, "O4": -1.44}, "homo_lumo_gap_eV": {"r²SCAN+rVV10": 7.0, "HSE06-D3(BJ)": 7.87}, "positions_Å": "Al1 8.03 7.74 8.10; F2 8.65 7.95 6.60; F3 7.01 6.49 8.36; O4 8.40 8.75 9.39; H5 8.98 9.51 9.33"}, {"state": "AlF₃", "formula": "AlF₃", "bonded_neighbours_Å": {"Al1": "F4 1.63, F3 1.63, F2 1.63"}, "bader_charges_e": {"Al1": 2.6, "F4": -0.87}}, {"state": "the surface without its Al atom and 3 F, with its other metal atoms free to change sites", "formula": "Al₄₇F₁₄₁", "other_starts_relaxed_by_dft_lie_higher_by_eV": [0.31, 0.48, 0.61, 0.78, 0.84], "bonded_neighbours_Å": {"F64": "Al46 1.63", "Al46": "F64 1.63, F144 1.77, F167 1.80, F103 1.81, F60 1.89", "F103": "Al16 1.78, Al46 1.81", "F60": "Al3 1.78, Al46 1.89", "F115": "Al28 1.64", "Al47": "F173 1.66, F157 1.76, F78 1.77, F164 1.79, F169 1.84", "Al17": "F149 1.77, F105 1.78, F104 1.82, F143 1.90, F136 1.93, F150 1.97", "Al34": "F177 1.63, F175 1.81, F162 1.82, F180 1.83, F149 1.84"}, "gap_eV": {"r²SCAN+rVV10": 6.68, "HSE06-D3(BJ)": 8.1}, "dipole_e_Å": 0.27}]}, "run_times": ["r²SCAN+rVV10 relaxation in our DFT code, with the learned potential PET-MAD choosing the steps, 14 runs (188 to 193 atoms): 61 to 259 s each on 16 vCPUs (AMD EPYC, AMD EPYC 9755, Intel Xeon).", "r²SCAN+rVV10 single point in our DFT code, with a search for lower electronic states, 14 runs (188 to 193 atoms): 74 to 224 s each on 16 vCPUs (AMD EPYC, AMD EPYC 9755).", "search for low forms with the learned potential PET-MAD and D3(BJ), 5 runs (188 to 193 atoms): 2,021 to 5,615 s each on 16 vCPUs (AMD EPYC, Intel Xeon).", "search for low forms with the learned potential PET-MAD and D3(BJ) (192 atoms): 3,108 s on 32 vCPUs (Intel Xeon).", "rev-vdW-DF2 single point in our DFT code, with a search for lower electronic states, 4 runs (188 to 193 atoms): 55 to 153 s each on 16 vCPUs (AMD EPYC, AMD EPYC 9755).", "RPBE single point in our DFT code, with a search for lower electronic states, 4 runs (188 to 193 atoms): 40 to 156 s each on 16 vCPUs (AMD EPYC, AMD EPYC 9755).", "HSE06-D3(BJ) single point in our DFT code, with a search for lower electronic states (192 atoms): 16 s on one H200.", "ωB97M-V single point in our DFT code, with a search for lower electronic states (192 atoms): 45 s on one H200.", "HSE06-D3(BJ) single point in our DFT code, with a search for lower electronic states (193 atoms): 725 s on 16 vCPUs (Intel Xeon 6975P-C).", "a run of our DFT code that needed more memory (193 atoms): 974 s on 16 vCPUs (AMD EPYC 9755).", "ωB97M-V single point in our DFT code, with a search for lower electronic states, 3 runs (188 to 193 atoms): 45 to 51 s each on one H100.", "search for a molecule's low forms with the learned potential OrbMol-v2, 4 runs (2 to 5 atoms): 8 to 21 s each on 8 vCPUs (AMD EPYC).", "r²SCAN+rVV10 relaxation of a molecule in our DFT code, with the learned potential OrbMol-v2 choosing the steps, 4 runs (2 to 5 atoms): 12 to 25 s each on 16 vCPUs (AMD EPYC).", "r²SCAN+rVV10 single point of a molecule in our DFT code, with a search for lower electronic states, 4 runs (2 to 5 atoms): 29 to 91 s each on 8 vCPUs (AMD EPYC, Intel Xeon).", "rev-vdW-DF2 single point of a molecule in our DFT code, with a search for lower electronic states, 4 runs (2 to 5 atoms): 18 to 52 s each on 8 vCPUs (AMD EPYC, Intel Xeon).", "RPBE single point of a molecule in our DFT code, with a search for lower electronic states, 4 runs (2 to 5 atoms): 9 to 27 s each on 8 vCPUs (AMD EPYC, Intel Xeon).", "HSE06-D3(BJ) single point of a molecule in our DFT code, with a search for lower electronic states, 4 runs (2 to 5 atoms): 19 to 58 s each on 8 vCPUs (AMD EPYC, Intel Xeon).", "ωB97M-V single point of a molecule in our DFT code, with a search for lower electronic states, 4 runs (2 to 5 atoms): 63 to 192 s each on 8 vCPUs (AMD EPYC, Intel Xeon).", "HSE06-D3(BJ) single point in our DFT code, with a search for lower electronic states, 2 runs (188 atoms): 20 to 25 s each on one H100.", "r²SCAN+rVV10 single point of the bulk crystal in our DFT code, with a search for lower electronic states (8 atoms): 4 s on 16 vCPUs (AMD EPYC).", "rev-vdW-DF2 single point of the bulk crystal in our DFT code, with a search for lower electronic states (8 atoms): 4 s on 16 vCPUs (AMD EPYC).", "RPBE single point of the bulk crystal in our DFT code, with a search for lower electronic states (8 atoms): 3 s on 16 vCPUs (AMD EPYC).", "HSE06-D3(BJ) single point of the bulk crystal in our DFT code, with a search for lower electronic states (8 atoms): 42 s on 16 vCPUs (AMD EPYC).", "ωB97M-V single point of the bulk crystal in our DFT code, with a search for lower electronic states (8 atoms): 23 s on one H200."]}